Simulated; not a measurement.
{"formula": "Ta7Mo", "space_group": "R-3m", "property": "relaxed structure and formation energy", "method": {"name": "r²SCAN", "program": "dft", "known_error": "On alloys and other crystals with few anions or none in our tests, it missed measured formation enthalpies by 0.05 eV per atom and volumes by 1.5% on average. Its competing phases and elements may have used any of our builds. Put on one zero, their energies agreed within 0.13 meV per atom in nine of ten, but about one magnetic run in fifty ended in another state."}, "notes": ["A learned potential took the relaxation's first steps, and DFT finished it. No distortion of lower symmetry was looked for, except any that an order of spins or orbitals brings, so the crystal may be unstable against one.", "The values with spin–orbit coupling rest on a further run, with no atom moved. All the others leave it out.", "The hull is built from a list of measured and predicted phases of these elements, in the same method. Most of those were relaxed by a learned potential and then loosely by DFT, which in a few left the potential's cell as it was.", "In our tests the cohesive energies of 22 transition metals missed by 0.4 eV per atom on average, and a compound carries its elements' errors in proportion.", "The states at the Fermi level are averaged over about 0.1 eV.", "A label such as Ta1 counts that element's sites, in the structure's order.", "The formation energy is relative to bcc Ta and bcc Mo."], "structure": {"cell": {"a": 4.636, "c": 22.812}, "sites": [["Ta", "3a", 0, 0, 0], ["Ta", "6c", 0, 0, 0.1275], ["Ta", "6c", 0, 0, 0.253], ["Ta", "6c", 0, 0, 0.3778], ["Mo", "3b", 0, 0, 0.5]], "relaxed_in": "r²SCAN", "before_relaxation": {"source": "a calculated one from the Alexandria database", "space_group": "R-3m", "cell": {"a": 4.655, "c": 22.949}, "sites": [["Ta", "3a", 0, 0, 0], ["Ta", "6c", 0, 0, 0.1275], ["Ta", "6c", 0, 0, 0.2527], ["Ta", "6c", 0, 0, 0.3776], ["Mo", "3b", 0, 0, 0.5]]}}, "values": {"formation_energy_eV_per_atom": -0.044, "energy_above_hull_meV_per_atom": 23, "cohesive_energy_eV_per_atom": 7.71, "band_gap_eV": 0.0, "states_at_fermi_level_per_eV_per_atom": 1.06, "unenhanced_sommerfeld_coefficient_mJ_per_K2_per_mol_of_atoms": 2.49, "density_g_per_cm3": 15.98, "volume_Å3_per_atom": 17.69, "magnetic_order": "none", "formation_energy_with_spin_orbit_eV_per_atom": -0.046, "band_gap_with_spin_orbit_eV": 0.0, "states_at_fermi_level_with_spin_orbit_per_eV_per_atom": 1.09, "dimensions_of_bonding": 3, "is_polar": false, "nearest_neighbours_Å": {"Ta–Mo": 2.79, "Ta–Ta": 2.8}, "neighbours": {"Ta1": "14 Ta (6 at 2.86, 2 at 2.91 and 6 at 3.24 Å)", "Ta2": "3 Mo at 2.82 Å and 11 Ta at 2.86 to 3.28 Å", "Ta3": "11 Ta (8 at 2.80 to 2.88 and 3 at 3.24 Å) and 3 Mo at 3.32 Å", "Ta4": "1 Mo at 2.79 Å and 13 Ta (7 at 2.80 to 2.86 and 6 at 3.28 to 3.36 Å)", "Mo": "14 Ta (2 at 2.79, 6 at 2.82 and 6 at 3.32 Å)"}, "lowest_mixture_of_other_formulas": [{"formula": "Ta", "space_group": "P-42_1m", "share_of_atoms": 0.562, "formation_energy_eV_per_atom": -0.01, "lies_below_the_elements_reference": true, "structure_is_from": "the Materials Project"}, {"formula": "Ta5Mo2", "space_group": "C2/m", "share_of_atoms": 0.438, "formation_energy_eV_per_atom": -0.141, "structure_is_from": "Alexandria"}], "energy_above_that_mixture_meV_per_atom": 23}, "notes_on_the_results": {"notes": ["Another structure of this formula, one from Alexandria in space group Cmmm, lies 5 meV per atom below the crystal. That structure has a formation energy of −0.049 eV per atom and 17.7 Å³ per atom, and is listed with 8 atoms in its primitive cell. On its own mesh of k-points, that structure's gap is zero in r²SCAN.", "No lower state came from starting with parallel or opposed spins."]}, "run_times": {"relaxation_and_ground_state": ["The learned potential PET-MAD, first guess at the structure, which DFT may not use (8 atoms): 9 s on 4 vCPUs (AMD EPYC).", "r²SCAN single point, 21 runs (8 atoms): from 7 s (64 k-points, spin-polarised) to 33 s (256 k-points, spin-polarised, light settings) on 4 vCPUs (Intel Xeon), summing to 6.4 min.", "r²SCAN relaxation (8 atoms, 256 k-points, 6 steps): 14 s on 4 vCPUs (Intel Xeon).", "r²SCAN single point with band energies (8 atoms, 392 k-points, bands at 154 k-points): 11 s on 16 vCPUs (Intel Xeon).", "r²SCAN single point with density of states (8 atoms, 196 k-points, 1,568-point k-mesh for the density of states): 20 s on 4 vCPUs (Intel Xeon).", "r²SCAN+SOC single point with density of states (8 atoms, 196 k-points, 1,568-point k-mesh for the density of states): 22 s on 16 vCPUs (Intel Xeon).", "Together these used 37 vCPU-minutes."]}}